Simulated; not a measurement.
{"formula": "Eu2Sc2Sn2O", "space_group": "I4/mmm", "property": "orbital make-up of the electronic states", "method": {"name": "r²SCAN, with Löwdin's projections of the states", "program": "our DFT code", "known_error": "In our tests on 61 crystals, our DFT code and VASP agreed within 0.05 eV on a centre and 1 point on a share nine times in ten, but another choice of orbitals often changes a share by 10 to 60% of itself, and typically moves a centre by 0.1 eV, or by 0.3 for an early metal's d and 0.7 for a metal's p."}, "notes": ["Our DFT code projects the states on free atoms' orbitals, made orthogonal by Löwdin's method, and our own script averages over energy, so counts and shares are approximate.", "A shell's centre is the mean energy of the middle 80% of its filled states, over all its element's atoms, and its marks are the means around their 10% and 90% points. Its count includes its share of the bonds, so a formally empty shell has one too.", "What a shell has below the lowest energy that is counted, as in the 2s bands of N, O and F, is left out, so its count can be short.", "Energies are from the Fermi level, and states are counted down to −12 eV, or −17 for Sn 5s. A shell may have gaps between its marks, so its centre is a mean and needn't be a level. Weight in a distant band can pull a mark far out, and the centre too.", "Densities of states are of both spins, and are converged to about 5%, except beside narrow peaks and in dips. Those at the Fermi level are averaged over about 0.1 eV, so beside a steep edge they take in its tail.", "The rest of the states lies in shells that aren't named, such as most elements' outer s, or in no orbital, as between the atoms. Most metals' empty p shells aren't projected on, so their neighbours' counts and shares take in part of that weight.", "The d shells of Eu and Sc are wide enough to take in part of the neighbours' states, so their weight in the filled states and at the Fermi level can be too high.", "These states are calculated without spin–orbit coupling, which would split Eu 4f and Sn 5p.", "The remaining notes are on the crystal's structure and ground state.", "r²SCAN can make the volume of a compound of divalent Eu 5% too small. It also binds trivalent Eu too weakly, by about 0.6 eV for each Eu atom beyond its usual error, in our test against measurement.", "r²SCAN can choose the wrong magnetic order in a metal."], "caution": "The crystal's structure or ground state is in some doubt; see the notes after the results.", "values": {"filled_shells": {"Eu 5d": {"electrons_per_atom": 1.5, "centre_eV": -2.82, "lower_mark_eV": -7.5, "upper_mark_eV": -0.8}, "Eu 4f": {"electrons_per_atom": 6.9, "centre_eV": -0.41, "lower_mark_eV": -0.5, "upper_mark_eV": -0.3}, "Sc 3d": {"electrons_per_atom": 1.6, "centre_eV": -2.69, "lower_mark_eV": -6.6, "upper_mark_eV": -0.7}, "Sn 5s": {"electrons_per_atom": 1.3, "centre_eV": -7.53, "lower_mark_eV": -8.2, "upper_mark_eV": -5.9}, "Sn 5p": {"electrons_per_atom": 3.2, "centre_eV": -2.0, "lower_mark_eV": -3.2, "upper_mark_eV": -1.1}, "O 2p": {"electrons_per_atom": 5.0, "centre_eV": -5.85, "lower_mark_eV": -6.5, "upper_mark_eV": -5.2}}, "states_at_the_fermi_level_per_eV_per_atom": 0.16, "mean_states_per_eV_per_atom_in_ranges_from_the_fermi_level": {"−1.5 to 0 eV": 1.66, "−0.3 to 0 eV": 0.55, "0 to 0.3 eV": 0.62, "0 to 1.5 eV": 0.87}, "shares_at_the_fermi_level_percent": {"Sc 3d": 37, "Eu 4f": 26, "Sn 5p": 16, "Eu 5d": 14, "O 2p": 1, "Sn 5s": 1, "the rest": 4}, "states_at_the_fermi_level_per_eV_per_atom_of_its_element": {"Eu 5d": 0.077, "Eu 4f": 0.15, "Sc 3d": 0.2, "Sn 5s": 0.005, "Sn 5p": 0.091, "O 2p": 0.015}}, "structure": {"cell": {"a": 4.512, "c": 16.614}, "sites": [["Eu", "4e", 0, 0, 0.1667], ["Sc", "4c", 0, 0.5, 0], ["Sn", "4e", 0, 0, 0.3747], ["O", "2a", 0, 0, 0]], "relaxed_in": "r²SCAN", "starting_structure": "a guess, made by putting other elements into another crystal's structure, and relaxing or resizing it with learned potentials"}, "ground_state": {"method": "r²SCAN", "program": "our DFT code", "energy_above_hull_meV_per_atom": 0, "magnetic_order": "ferromagnetic", "kind_of_order_is_decided_in_this_method": false}, "notes_on_the_results": {"notes": ["Within 1.5 eV of the Fermi level the density of states, per eV and atom and averaged over about 0.1 eV, is highest (8.38) at −0.40 eV. It stays above half of that from −0.53 to −0.28 eV. Within 1.5 eV of the Fermi level it is lowest (0.15) at −0.05 eV.", "The remaining notes are on the crystal's structure and ground state.", "The magnetic order is undecided, since the lowest states are too close to rank with confidence.", "r²SCAN puts europium's filled 4f states too high, which often closes a gap, and then makes its magnetic order unreliable. In that functional the crystal's electrons nearly fill whole bands, so the real one may well be a semiconductor.", "Spin–orbit coupling takes the ground state's density of states at the Fermi level from 0.16 to 0.37 per eV per atom."]}, "run_times": {"this_property": ["Our DFT code, r²SCAN single point with density of states (7 atoms, 8×8×8 k-mesh, 15×15×15 k-mesh for the density of states, spin-polarised): 87 s on 16 vCPUs (Intel Xeon)."]}}